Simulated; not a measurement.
{"formula": "C10H13N3O3", "space_group": "P2_1", "property": "effective masses", "method": {"name": "r²SCAN+rVV10 without spin–orbit coupling or phonons, as the bare bands' conductivity masses, averaged over each edge's carriers at 300 K", "program": "The DFT code and BoltzTraP2 26.3.1"}, "notes": ["A carrier's mass is the harmonic mean over directions.", "The distance to the next band is the least at one k-point, among the states within 0.1 eV of the edge.", "Coordinates of k are in the reciprocal axes of the conventional cell."], "caution": "The crystal's structure or ground state is in some doubt; see the notes after the results.", "structure": {"cell": {"a": 4.757, "b": 12.32, "c": 8.478, "beta": 96.3}, "sites": [["C", "2a", 0.0435, 0, 0.1782], ["C", "2a", 0.0404, 0.056, 0.035], ["C", "2a", 0.0489, 0.1447, 0.7011], ["C", "2a", 0.1553, 0.2077, 0.5679], ["C", "2a", 0.224, 0.9118, 0.2127], ["C", "2a", 0.2131, 0.0229, 0.9238], ["C", "2a", 0.2677, 0.2998, 0.1264], ["C", "2a", 0.3882, 0.8758, 0.0998], ["C", "2a", 0.3787, 0.9262, 0.9491], ["C", "2a", 0.4204, 0.8895, 0.6655], ["H", "2a", 0.0884, 0.6278, 0.9857], ["H", "2a", -0.0155, 0.2134, 0.4717], ["H", "2a", 0.1281, 0.2959, 0.2201], ["H", "2a", 0.1397, 0.318, 0.0151], ["H", "2a", 0.2271, 0.8698, 0.3248], ["H", "2a", 0.2103, 0.2903, 0.6077], ["H", "2a", 0.2019, 0.9165, 0.6479], ["H", "2a", 0.3421, 0.1705, 0.5265], ["H", "2a", 0.3687, 0.2205, 0.1187], ["H", "2a", 0.4302, 0.8073, 0.6182], ["H", "2a", 0.452, 0.092, 0.7606], ["H", "2a", 0.513, 0.8032, 0.1238], ["H", "2a", 0.5494, 0.9429, 0.5996], ["O", "2a", 0.1212, 0.4886, 0.578], ["O", "2a", 0.2008, 0.647, 0.2731], ["O", "2a", 0.2885, 0.616, 0.7387], ["N", "2a", 0.1319, 0.5368, 0.7069], ["N", "2a", 0.2506, 0.0874, 0.791], ["N", "2a", 0.4749, 0.3847, 0.1658]], "relaxed_in": "r²SCAN+rVV10", "starting_structure": "a measured one from the Crystallography Open Database"}, "values": {"electron_mass_mₑ": 7.7, "electron_masses_by_direction_mₑ": {"at 10° from a": 3.6, "along b": 17, "at 10° from the normal to the ab plane": 21}, "electron_density_of_states_mass_mₑ": 9.2, "effective_density_of_conduction_states_at_300_K_per_cm3": 7e+20, "conduction_bottom_at": "near k = (0.48, 0, 0.26)", "distance_to_the_next_conduction_band_eV": 0.0, "hole_mass_mₑ": 6.6, "hole_masses_by_direction_mₑ": {"at 24° from a": 3.1, "along [101]": 11, "along b": 22}, "hole_density_of_states_mass_mₑ": 6.4, "effective_density_of_valence_states_at_300_K_per_cm3": 4e+20, "valence_top_at": "zone-boundary point k = (0.5, 0, −0.5)", "distance_to_the_next_valence_band_eV": 0.0}, "ground_state": {"method": "r²SCAN+rVV10", "program": "dft", "energy_above_hull_meV_per_atom": 283, "magnetic_order": "none"}, "notes_on_the_results": {"notes": ["The conduction band comes within 0.02 eV of its bottom at the zone-boundary point k = (0.5, 0, −0.5) too.", "The remaining notes are on the crystal's structure and ground state.", "Its volume ends 9% smaller than in the measured structure from which it began. The calculation leaves out thermal and zero-point expansion.", "In our tests on crystals of molecules, so narrow a gap in r²SCAN+rVV10 was typically 25 to 40% narrower than HSE06's, which may itself be too narrow."], "on_the_method": {"known_error": "We have no test on crystals of molecules or on bands as narrow as its electrons' and holes', whose masses depend strongly on the functional, and whose real carriers often hop as small polarons."}}, "run_times": {"this_property": ["r²SCAN+rVV10 single point with band energies, 6 runs (58 atoms, 20 k-points): from 11 s (bands at 1 k-point) to 77 s (bands at 320 k-points) on 16 vCPUs, summing to 4.5 min.", "BoltzTraP2, band interpolation and Boltzmann transport (58 atoms, 4 bands, 188 irreducible k-points): 3 s on 4 vCPUs (Intel Xeon).", "Together these used 72 vCPU-minutes."]}}